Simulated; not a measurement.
{"formula": "InAs", "crystal": "InAs", "space_group": "F-43m", "property": "how much a point defect lowers the lattice thermal conductivity", "of": {"defect": "Si on As's site", "site": "4c (0.25, 0.25, 0.25)", "charge": -1, "unpaired_electrons": 0, "guest's_distance_from_that_site_in_r²SCAN_Å": 0.0, "masses_amu": {"Si": 28.1, "As": 74.9}, "1e20_per_cm3_as_percent_of_the_atoms": 0.29}, "series": ["Defects on As's site in InAs, at a charge of −1, as scatterers of heat", "Si on As's site in InAs, at each charge, as a scatterer of heat", "Si on As's site in different crystals, at a charge of −1, as a scatterer of heat"], "method": {"programs": "VASP 6.6.1 for the forces, phono3py 4.13 for three-phonon scattering and the Boltzmann equation, FourPhonon 1.3 for four-phonon scattering, and our own scripts for the sum over the three lowest branches, isotope scattering (by Tamura's formula), relaxations, force constants and T-matrix", "steps": ["The defect's spin and starting structure were taken from a separate search of ours in VASP, among several structures. By that search's energies in r²SCAN+rVV10, set against HSE06's band edges, this is its stable charge for Fermi levels from 0.02 to 0.43 eV above the valence-band top, in a gap of 0.43 eV.", "It was relaxed in r²SCAN in supercells of 64 and 216 sites, and from r²SCAN's structure in HSE06 and in PBEsol in 64, each at that method's own lattice constants, in a uniform background charge. Since one k-point can distort a defect in the small supercell, r²SCAN relaxed it there with 4 symmetric ones, and the force that one alone then leaves was taken out of the other two methods' relaxations. Its distances and stretching constants are given for the large supercell in r²SCAN, and for the small one in the other two.", "In each of those, force constants were calculated for the guest and its first neighbours, and for any far-moved or spin-bearing atoms and their neighbours, by moves of ±0.02 Å, with symmetry used for equivalent atoms. In r²SCAN's small supercell that was done for the nearest 17 atoms, out to about the second neighbours, and every method takes the outer ones' part from there. HSE06 and PBEsol take the change from the small supercell to the large one from r²SCAN. Further out, to about 12 Å, the change in the force constants comes from the defect's strain and the pure crystal's third-order constants.", "Each phonon's rate of scattering is the T-matrix's, which holds to all orders for one defect in an endless crystal (after Mingo and others, 2010). It's averaged over the defect's orientations, multiplied by the concentration, and added to the phonon's other rates. A rate that is given for a frequency is a weighted mean over the phonons within about 12% of it, each scaled to it as the fourth power (or within about 20% and as the square, for the pure crystal's). So near a sharp resonance it can be far from the rate at that very frequency. Mass and bonds interfere, so their separate parts don't add up to the whole. A resonance here is a frequency at which one scattering channel's phase shift rises through an odd multiple of π/2, where that channel scatters as strongly as it can. It may be sharp or very broad, and is counted only if the shift goes on by at least 0.1π before it falls back. The shifts are found with the crystal's spectrum smoothed over about 0.2% of its highest frequency, so a resonance that needs a sharper feature of that spectrum, such as a flat band's edge, isn't counted. In 200 tests on coarser grids of frequencies and wavevectors, 96% gave the same result within 3%. In the others the lowest resonance moved by up to 60%, or was found on only one grid.", "The pure crystal was relaxed in each method, at 0 K and with no thermal expansion. HSE06's was relaxed in r²SCAN with the hybrid's change in the forces and stress added, as found in a supercell of 64 atoms.", "Its harmonic force constants come from moving each atom by ±0.02 Å, in r²SCAN in a supercell of 216 atoms. HSE06's and PBEsol's are those, plus the method's own difference from r²SCAN in 64 atoms. Each supercell has one k-point, away from Γ, and a cutoff of 420 eV. The host's In has its d shell in the PAW core. The dipoles' long-range part has VASP's Born charges in PBEsol, and the electronic permittivity in HSE06 from our DFT code. It's multiplied by 1.01 in HSE06 and 0.86 in PBEsol, as fitted to their distant force constants.", "Its third- and fourth-order constants were fitted to the forces in small, randomly shaken supercells, in r²SCAN and in PBEsol. HSE06 has no fit of its own. It takes r²SCAN's, with the third order multiplied by 1.03, the ratio of the two methods' cubic forces in one shaken supercell.", "The conductivity is the lattice's alone, with three-phonon, four-phonon and natural isotope scattering, and is a mean over directions unless one is named. Relaxation times were summed over a mesh of 29,791 wavevectors, except in the three lowest branches, which our own script summed over 6,000 distinct ones that crowd towards Γ. There the three- and four-phonon rates are interpolated, with the three-phonon ones near Γ calculated on meshes two and four times as fine. For longer waves than were calculated, both are taken to fall as the square of the frequency. What the full solution of the Boltzmann equation adds to the relaxation times' result was taken from a mesh of 9,261 wavevectors, and the tunnelling between branches was added."], "known_error": "This method missed our pass mark against measurements at 300 K. For 11 impurities that give few free carriers, r²SCAN's added thermal resistivity is typically off by a factor of 1.6, either way, where the mark was 1.5. The worst three are off by 2.5 to 3, and the conductivity itself typically by 22%. Of 21 pairs of their samples that differ clearly, 15 are in the right order. A twelfth impurity gave no result. It's much worse for dopants that give free carriers. For five in Si, 3C-SiC and GaN, the measured added resistivity is typically four times r²SCAN's, and can be far more, probably because the carriers' own scattering is left out. So these values aren't those of a crystal with that many free carriers. The change in the force constants is cut off beyond the nearest atoms, in every method alike. Against r²SCAN's own forces for a frozen sound wave, on ten dopants, that put the bonds' part of the scattering off by about 10% in the middle of the acoustic band, and by a typical factor of 1.5 (2.7 at worst) at the lowest frequencies tested, either way. Against published calculations of 12 defects, r²SCAN's added resistivity is within 40% for nine. For three shallow dopants it's about two to four times smaller than theirs, which we haven't explained."}, "results": {"r²SCAN": {"mean_conductivity_at_300_K_without_free_carriers_W_per_m_K": {"pure": 25.3, "1e17 per cm³": 25.3, "1e18 per cm³": 25.3, "1e19 per cm³": 24.8, "1e20 per cm³": 21.9, "1e21 per cm³": 14.1}, "defects_per_cm3_that_lower_it_by": {"a tenth": 6.7e+19, "half": "over 1e21"}, "with_1e20_defects_per_cm3": {"fall_at_300_K_percent": 14, "added_thermal_resistivity_at_300_K_m_K_per_kW": 6.2, "conductivity_at_300_K_with_part_of_the_scattering_W_per_m_K": {"the change of mass alone": 23.5, "the change of the bonds alone": 23.1}, "other_conductivities_W_per_m_K": {"at 200 K": {"pure": 42.9, "with_defects": 34.2}, "at 400 K": {"pure": 17.5, "with_defects": 15.8}, "at 600 K": {"pure": 10.3, "with_defects": 9.73}, "with boundaries that limit free paths to 20 nm, at 300 K": {"pure": 3.37, "with_defects": 3.15}, "with boundaries that limit free paths to 100 nm, at 300 K": {"pure": 7.73, "with_defects": 6.86}, "with boundaries that limit free paths to 1000 nm, at 300 K": {"pure": 16.4, "with_defects": 14.0}}, "below_which_half_of_the_heat_is_carried_by_relaxation_times_at_300_K": {"frequency_THz": {"pure": 1.1}, "free_path_nm": {"pure": 420}}, "mean_scattering_rates_of_phonons_at_300_K_per_ns": {"0.5 THz": {"by_the_defects": 0.015, "by_their_mass_alone": 0.01, "by_their_bonds_alone": 0.005, "in_the_pure_crystal": 2.8}, "1 THz": {"by_the_defects": 0.42, "by_their_mass_alone": 0.22, "by_their_bonds_alone": 0.26, "in_the_pure_crystal": 5.0}, "1.5 THz": {"by_the_defects": 14, "by_their_mass_alone": 2.7, "by_their_bonds_alone": 12, "in_the_pure_crystal": 29}, "2 THz": {"by_the_defects": 11, "by_their_mass_alone": 4.4, "by_their_bonds_alone": 4.9, "in_the_pure_crystal": 100}}}, "lowest_resonance": "none up to 2.8 THz, below which over 90% of the pure crystal's heat is carried", "the_guest's_neighbours": [{"to": "4 In", "distance_Å": 2.57, "stretching_constant_eV_per_Å2": 6.7}], "As's_neighbours_in_the_pure_crystal": [{"to": "4 In", "distance_Å": 2.65, "stretching_constant_eV_per_Å2": 5.2}], "principal_stiffnesses_against_moving_that_atom_alone_eV_per_Å2": {"Si": [10.7, 10.7, 10.7], "As in the pure crystal": [9.4, 9.4, 9.4]}}, "HSE06": {"mean_conductivity_at_300_K_without_free_carriers_W_per_m_K": {"pure": 28.4, "1e17 per cm³": 28.4, "1e18 per cm³": 28.4, "1e19 per cm³": 27.9, "1e20 per cm³": 24.7, "1e21 per cm³": 15.9}, "defects_per_cm3_that_lower_it_by": {"a tenth": 7.1e+19, "half": "over 1e21"}, "with_1e20_defects_per_cm3": {"fall_at_300_K_percent": 13, "added_thermal_resistivity_at_300_K_m_K_per_kW": 5.3, "conductivity_at_300_K_with_part_of_the_scattering_W_per_m_K": {"the change of mass alone": 26.4, "the change of the bonds alone": 26.0}, "other_conductivities_W_per_m_K": {"at 200 K": {"pure": 47.7, "with_defects": 38.6}, "at 400 K": {"pure": 19.9, "with_defects": 18.0}, "at 600 K": {"pure": 11.9, "with_defects": 11.2}, "with boundaries that limit free paths to 20 nm, at 300 K": {"pure": 3.5, "with_defects": 3.26}, "with boundaries that limit free paths to 100 nm, at 300 K": {"pure": 8.21, "with_defects": 7.29}, "with boundaries that limit free paths to 1000 nm, at 300 K": {"pure": 18.0, "with_defects": 15.4}}, "below_which_half_of_the_heat_is_carried_by_relaxation_times_at_300_K": {"frequency_THz": {"pure": 1.1}, "free_path_nm": {"pure": 470}}, "mean_scattering_rates_of_phonons_at_300_K_per_ns": {"0.5 THz": {"by_the_defects": 0.013, "by_their_mass_alone": 0.0089, "by_their_bonds_alone": 0.004, "in_the_pure_crystal": 2.5}, "1 THz": {"by_the_defects": 0.3, "by_their_mass_alone": 0.18, "by_their_bonds_alone": 0.17, "in_the_pure_crystal": 4.1}, "1.5 THz": {"by_the_defects": 9.2, "by_their_mass_alone": 2.0, "by_their_bonds_alone": 8.0, "in_the_pure_crystal": 23}, "2 THz": {"by_the_defects": 16, "by_their_mass_alone": 5.3, "by_their_bonds_alone": 6.4, "in_the_pure_crystal": 88}}}, "lowest_resonance": "none up to 2.9 THz, below which over 90% of the pure crystal's heat is carried", "the_guest's_neighbours": [{"to": "4 In", "distance_Å": 2.56, "stretching_constant_eV_per_Å2": 6.9}], "As's_neighbours_in_the_pure_crystal": [{"to": "4 In", "distance_Å": 2.65, "stretching_constant_eV_per_Å2": 5.3}], "principal_stiffnesses_against_moving_that_atom_alone_eV_per_Å2": {"Si": [11.1, 11.1, 11.1], "As in the pure crystal": [9.8, 9.8, 9.8]}}, "PBEsol": {"mean_conductivity_at_300_K_without_free_carriers_W_per_m_K": {"pure": 21.6, "1e17 per cm³": 21.6, "1e18 per cm³": 21.5, "1e19 per cm³": 21.1, "1e20 per cm³": 18.5, "1e21 per cm³": 11.9}, "defects_per_cm3_that_lower_it_by": {"a tenth": 6.2e+19, "half": "over 1e21"}, "with_1e20_defects_per_cm3": {"fall_at_300_K_percent": 14, "added_thermal_resistivity_at_300_K_m_K_per_kW": 7.7, "conductivity_at_300_K_with_part_of_the_scattering_W_per_m_K": {"the change of mass alone": 20.0, "the change of the bonds alone": 19.5}, "other_conductivities_W_per_m_K": {"at 200 K": {"pure": 37.1, "with_defects": 29.2}, "at 400 K": {"pure": 14.6, "with_defects": 13.1}, "at 600 K": {"pure": 8.51, "with_defects": 8.0}, "with boundaries that limit free paths to 20 nm, at 300 K": {"pure": 3.21, "with_defects": 2.99}, "with boundaries that limit free paths to 100 nm, at 300 K": {"pure": 7.06, "with_defects": 6.22}, "with boundaries that limit free paths to 1000 nm, at 300 K": {"pure": 14.2, "with_defects": 12.0}}, "below_which_half_of_the_heat_is_carried_by_relaxation_times_at_300_K": {"frequency_THz": {"pure": 1.0}, "free_path_nm": {"pure": 360}}, "mean_scattering_rates_of_phonons_at_300_K_per_ns": {"0.5 THz": {"by_the_defects": 0.022, "by_their_mass_alone": 0.012, "by_their_bonds_alone": 0.0098, "in_the_pure_crystal": 3.2}, "1 THz": {"by_the_defects": 0.82, "by_their_mass_alone": 0.3, "by_their_bonds_alone": 0.66, "in_the_pure_crystal": 7.5}, "1.5 THz": {"by_the_defects": 21, "by_their_mass_alone": 4.6, "by_their_bonds_alone": 18, "in_the_pure_crystal": 40}, "2 THz": {"by_the_defects": 10, "by_their_mass_alone": 4.9, "by_their_bonds_alone": 9.4, "in_the_pure_crystal": 110}}}, "lowest_resonance": "none up to 2.6 THz, below which over 90% of the pure crystal's heat is carried", "the_guest's_neighbours": [{"to": "4 In", "distance_Å": 2.57, "stretching_constant_eV_per_Å2": 6.5}], "As's_neighbours_in_the_pure_crystal": [{"to": "4 In", "distance_Å": 2.65, "stretching_constant_eV_per_Å2": 5.2}], "principal_stiffnesses_against_moving_that_atom_alone_eV_per_Å2": {"Si": [10.2, 10.2, 10.2], "As in the pure crystal": [9.1, 9.1, 9.1]}}}, "agreement": "At 300 K, 1e20 of these defects per cm³ lower the mean conductivity by 14% in r²SCAN, 13% in HSE06 and 14% in PBEsol. So the methods roughly agree on the added resistivity, whose largest value is 1.46 times the smallest. Beside that of the As that it replaces, the guest's mean stiffness is 14% higher in r²SCAN, 13% higher in HSE06 and 13% higher in PBEsol. In every method the changes of mass and of the bonds scatter about equally. None of them has a resonance in the range that was searched.", "structure": {"host": {"cell_in_Å": {"r²SCAN": {"a": 6.131}, "HSE06": {"a": 6.109}, "PBEsol": {"a": 6.123}}, "sites_in_r²SCAN": [["In", "4a", 0.0, 0.0, 0.0], ["As", "4c", 0.25, 0.25, 0.25]], "starting_structure": "a measured one from the Crystallography Open Database"}, "the_guest's_place_in_r²SCAN_as_fractions_of_the_cell": [0.25, 0.25, 0.25], "nearby_atoms_in_r²SCAN_in_Å_from_the_guest_with_x_along_a_and_y_in_the_plane_of_a_and_b": [["Si", 0.0, 0.0, 0.0], ["In", -1.48, -1.48, -1.49], ["In", 1.49, 1.49, -1.49], ["In", 1.49, -1.48, 1.48], ["In", -1.48, 1.49, 1.48], ["As", -3.06, -3.06, -0.02], ["As", 0.02, -3.06, 3.06], ["As", -3.06, 0.02, 3.06], ["As", 3.07, 3.07, -0.02], ["As", -3.07, -0.02, -3.07], ["As", 0.02, 3.07, -3.07], ["As", 3.07, -0.02, 3.07], ["As", 3.07, -3.07, 0.02], ["As", -0.02, -3.07, -3.07], ["As", 3.07, 0.02, -3.07], ["As", -3.07, 3.07, 0.02], ["As", -0.02, 3.07, 3.07]]}, "notes": {"on all the methods": ["These values are for this defect alone, spread at random, with no clusters or precipitates. The higher concentrations may be far more than the crystal can dissolve.", "A charged defect comes with free carriers or with other defects that balance its charge, and their own scattering is left out, as is any heat that carriers conduct. For a shallow dopant, the free carriers can scatter more than the dopant does.", "The charge's pull on the ions is included only within the supercell. In 16 tests in r²SCAN, carrying it on to 11 Å by Coulomb's law typically raised the added resistivity by about 10% (from −4 to +21%), so it's probably a little low here, unless other charges screen that pull. The rates at the lowest frequencies typically rose by half, and at most nearly threefold, while some others fell. In 56 more tests it moved the lowest resonance by over 10% in about a tenth, and at most by a factor of two.", "Spin–orbit coupling is left out.", "In r²SCAN, the added resistivity at 1e20 per cm³ changes by 1.5% without the finest mesh of wavevectors, by relaxation times, and by 12% if the second neighbours' own force constants come from the strain alone.", "The pure crystal's band gap closes, or nearly so, at Γ in r²SCAN and PBEsol. The supercells' k-points avoid Γ, and have a gap.", "The pure crystal's own force constants and scattering rates were calculated once beforehand, in 125 core-hours, which the runs below leave out.", "VASP prints its BRMIX warning once in a charged cell's first, rough run, since that starts from neutral atoms' density. That one is harmless."]}, "run_times": ["r²SCAN relaxation in VASP, 2 runs (64 to 216 atoms): 428 to 631 s each on 32 vCPUs (AMD EPYC).", "r²SCAN relaxation in VASP (64 atoms): 83 s on 16 vCPUs (AMD EPYC).", "r²SCAN force constants in VASP (64 atoms): 596 s on 16 vCPUs (AMD EPYC).", "the change in the force constants, and the supercell's stability, 4 runs: 2 s each on 4 vCPUs (AMD EPYC).", "r²SCAN force constants in VASP, 2 runs (216 atoms): 1,334 to 1,637 s each on 32 vCPUs (AMD EPYC).", "the T-matrix, and the Boltzmann equation in phono3py, 3 runs: 253 to 287 s each on 16 vCPUs (AMD EPYC, Intel Xeon).", "the scattering's phase shifts, for any resonances, 3 runs: 78 to 109 s each on 16 vCPUs (AMD EPYC, Intel Xeon).", "HSE06 relaxation in VASP (64 atoms): 356 s on 16 vCPUs (Intel Xeon).", "HSE06 force constants in VASP (64 atoms): 1,682 s on 16 vCPUs (AMD EPYC).", "PBEsol relaxation in VASP (64 atoms): 116 s on 16 vCPUs (AMD EPYC).", "PBEsol force constants in VASP (64 atoms): 222 s on 16 vCPUs (AMD EPYC)."]}